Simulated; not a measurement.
{"series": "A free film of tetragonal (P4₂/nmc) ZrO2 with (101) faces, 8 layers of cations thick, bare", "what_changes": "the strain", "about": "These values are gathered from the members' own records, and the series may have further members that aren't given here. A pair of members is compared in the methods that have both. The methods disagree on it if two put it in opposite orders, each by more than any stated margin, and it's otherwise too close to tell if one is within that margin. Signs are counted likewise. A percentage is null where the mean size is within the margin. Agreement between methods doesn't show that they're right.", "quantities": [{"quantity": "the mean surface energy of its two faces, in J/m²", "methods_and_checks": ["Single points, in VASP unless another code is named, on r²SCAN+rVV10 structures that the learned potential PET-MAD searched, at 0 K with static nuclei. One-shot HSE06 is HSE06's energy and levels on r²SCAN+rVV10's orbitals, without self-consistency. r²SCAN+rVV10's bare surface energies, as means over Wulff shapes, against 17 measured on oxides, nearly all by calorimetry on powders: 28% off on average (our mark is 25%), and 7 are too large in size; the changes between them are 79% off (mark 50%), and 37 of 49 go the right way. This missed our marks. The measurements disagree too: monoclinic ZrO2 has 3.45 J/m² by its heat of solution (Radha et al., 2009), and 1.93 by that of adsorbing water (Drazin and Castro, 2015). r²SCAN+rVV10's shifts of the outer atoms, against 18 from diffraction on TiO2, Al2O3, MgO and ZnO: 64% off on average (our mark is 40%), and 12 are too large in size; 16 of 18 have the right sign. This missed our marks. A search with twice the effort, from another seed, found a lower form, by over 0.02 J/m², in 0 of 40 bare films that keep their phase. The largest gain was 0.00 J/m², or 0% of their mean surface energy. The records give the forms so found, but a film with no such start may have missed as much."], "members": [{"member": "at its crystal's own lattice", "r²SCAN+rVV10": 1.463, "r²SCAN": 1.239, "PBEsol": 1.192, "LDA": 1.412, "one-shot HSE06": 1.161}, {"member": "with its lattice free", "r²SCAN+rVV10": 1.369, "r²SCAN": 1.175, "PBEsol": 1.072, "LDA": 1.205, "one-shot HSE06": 1.048}], "agreement": {"margin": 0.02, "all methods": {"on_each_member's_sign": {"agree": 2, "disagree": 0}, "on_each_pair's_order": {"agree": 1, "disagree": 0}}, "r²SCAN against r²SCAN+rVV10": {"on_each_member's_sign": {"agree": 2, "disagree": 0}, "on_each_pair's_order": {"agree": 1, "disagree": 0}, "mean_difference": -0.209, "mean_absolute_difference_as_percent_of_the_mean_size": 14.8, "mean_absolute_difference_in_changes_between_members_as_percent_of_their_mean_size": 31.9}, "PBEsol against r²SCAN+rVV10": {"on_each_member's_sign": {"agree": 2, "disagree": 0}, "on_each_pair's_order": {"agree": 1, "disagree": 0}, "mean_difference": -0.284, "mean_absolute_difference_as_percent_of_the_mean_size": 20.1, "mean_absolute_difference_in_changes_between_members_as_percent_of_their_mean_size": 27.7}, "LDA against r²SCAN+rVV10": {"on_each_member's_sign": {"agree": 2, "disagree": 0}, "on_each_pair's_order": {"agree": 1, "disagree": 0}, "mean_difference": -0.108, "mean_absolute_difference_as_percent_of_the_mean_size": 7.6, "mean_absolute_difference_in_changes_between_members_as_percent_of_their_mean_size": 120.2}, "one-shot HSE06 against r²SCAN+rVV10": {"on_each_member's_sign": {"agree": 2, "disagree": 0}, "on_each_pair's_order": {"agree": 1, "disagree": 0}, "mean_difference": -0.311, "mean_absolute_difference_as_percent_of_the_mean_size": 22.0, "mean_absolute_difference_in_changes_between_members_as_percent_of_their_mean_size": 20.2}}}, {"quantity": "the film's energy over the compound's usual crystal, in meV per cation", "methods_and_checks": ["Single points, in VASP unless another code is named, on r²SCAN+rVV10 structures that the learned potential PET-MAD searched, at 0 K with static nuclei. One-shot HSE06 is HSE06's energy and levels on r²SCAN+rVV10's orbitals, without self-consistency. r²SCAN+rVV10's bare surface energies, as means over Wulff shapes, against 17 measured on oxides, nearly all by calorimetry on powders: 28% off on average (our mark is 25%), and 7 are too large in size; the changes between them are 79% off (mark 50%), and 37 of 49 go the right way. This missed our marks. The measurements disagree too: monoclinic ZrO2 has 3.45 J/m² by its heat of solution (Radha et al., 2009), and 1.93 by that of adsorbing water (Drazin and Castro, 2015). r²SCAN+rVV10's shifts of the outer atoms, against 18 from diffraction on TiO2, Al2O3, MgO and ZnO: 64% off on average (our mark is 40%), and 12 are too large in size; 16 of 18 have the right sign. This missed our marks. A search with twice the effort, from another seed, found a lower form, by over 0.02 J/m², in 0 of 40 bare films that keep their phase. The largest gain was 0.00 J/m², or 0% of their mean surface energy. The records give the forms so found, but a film with no such start may have missed as much."], "members": [{"member": "at its crystal's own lattice", "r²SCAN+rVV10": 320.3, "r²SCAN": 299.6, "PBEsol": 290.1, "LDA": 305.1, "one-shot HSE06": 302.5}, {"member": "with its lattice free", "r²SCAN+rVV10": 303.8, "r²SCAN": 288.1, "PBEsol": 268.8, "LDA": 268.5, "one-shot HSE06": 282.5}], "agreement": {"margin": 3.0, "all methods": {"on_each_member's_sign": {"agree": 2, "disagree": 0}, "on_each_pair's_order": {"agree": 1, "disagree": 0}}, "r²SCAN against r²SCAN+rVV10": {"on_each_member's_sign": {"agree": 2, "disagree": 0}, "on_each_pair's_order": {"agree": 1, "disagree": 0}, "mean_difference": -18.2, "mean_absolute_difference_as_percent_of_the_mean_size": 5.8, "mean_absolute_difference_in_changes_between_members_as_percent_of_their_mean_size": 30.3}, "PBEsol against r²SCAN+rVV10": {"on_each_member's_sign": {"agree": 2, "disagree": 0}, "on_each_pair's_order": {"agree": 1, "disagree": 0}, "mean_difference": -32.6, "mean_absolute_difference_as_percent_of_the_mean_size": 10.4, "mean_absolute_difference_in_changes_between_members_as_percent_of_their_mean_size": 29.1}, "LDA against r²SCAN+rVV10": {"on_each_member's_sign": {"agree": 2, "disagree": 0}, "on_each_pair's_order": {"agree": 1, "disagree": 0}, "mean_difference": -25.2, "mean_absolute_difference_as_percent_of_the_mean_size": 8.1, "mean_absolute_difference_in_changes_between_members_as_percent_of_their_mean_size": 121.8}, "one-shot HSE06 against r²SCAN+rVV10": {"on_each_member's_sign": {"agree": 2, "disagree": 0}, "on_each_pair's_order": {"agree": 1, "disagree": 0}, "mean_difference": -19.6, "mean_absolute_difference_as_percent_of_the_mean_size": 6.3, "mean_absolute_difference_in_changes_between_members_as_percent_of_their_mean_size": 21.2}}}, {"quantity": "the film's gap, in eV", "methods_and_checks": ["Single points, in VASP unless another code is named, on r²SCAN+rVV10 structures that the learned potential PET-MAD searched, at 0 K with static nuclei. One-shot HSE06 is HSE06's energy and levels on r²SCAN+rVV10's orbitals, without self-consistency. The crystals' ionisation energies in HSE06, one-shot or self-consistent, against 9 from photoemission on oxides and GaN: 7% off on average (our mark is 10%), and 3 are too large in size; the changes between them are 71% off (mark 50%), and 24 of 27 go the right way. This missed our marks. A search with twice the effort, from another seed, found a lower form, by over 0.02 J/m², in 0 of 40 bare films that keep their phase. The largest gain was 0.00 J/m², or 0% of their mean surface energy. The records give the forms so found, but a film with no such start may have missed as much. One-shot gaps are wider than self-consistent ones by 10% in TiO2, 32% in CeO2, and within 5% of them in our other compounds that had both."], "members": [{"member": "at its crystal's own lattice", "r²SCAN+rVV10": 4.2, "one-shot HSE06": 5.43}, {"member": "with its lattice free", "r²SCAN+rVV10": 4.26, "one-shot HSE06": 5.49}], "agreement": {"margin": 0.05, "one-shot HSE06 against r²SCAN+rVV10": {"on_each_member's_sign": {"agree": 2, "disagree": 0}, "on_each_pair's_order": {"agree": 1, "disagree": 0}, "mean_difference": 1.23, "mean_absolute_difference_as_percent_of_the_mean_size": 29.1, "mean_absolute_difference_in_changes_between_members_as_percent_of_their_mean_size": 0.0}}}, {"quantity": "the crystal's ionisation energy through the film's faces, as their mean, in eV", "methods_and_checks": ["Single points, in VASP unless another code is named, on r²SCAN+rVV10 structures that the learned potential PET-MAD searched, at 0 K with static nuclei. One-shot HSE06 is HSE06's energy and levels on r²SCAN+rVV10's orbitals, without self-consistency. The crystals' ionisation energies in HSE06, one-shot or self-consistent, against 9 from photoemission on oxides and GaN: 7% off on average (our mark is 10%), and 3 are too large in size; the changes between them are 71% off (mark 50%), and 24 of 27 go the right way. This missed our marks. A search with twice the effort, from another seed, found a lower form, by over 0.02 J/m², in 0 of 40 bare films that keep their phase. The largest gain was 0.00 J/m², or 0% of their mean surface energy. The records give the forms so found, but a film with no such start may have missed as much. One-shot gaps are wider than self-consistent ones by 10% in TiO2, 32% in CeO2, and within 5% of them in our other compounds that had both."], "members": [{"member": "at its crystal's own lattice", "r²SCAN+rVV10": 7.56, "one-shot HSE06": 8.27}, {"member": "with its lattice free", "r²SCAN+rVV10": 7.64, "one-shot HSE06": 8.36}], "agreement": {"margin": 0.05, "one-shot HSE06 against r²SCAN+rVV10": {"on_each_member's_sign": {"agree": 2, "disagree": 0}, "on_each_pair's_order": {"agree": 1, "disagree": 0}, "mean_difference": 0.715, "mean_absolute_difference_as_percent_of_the_mean_size": 9.4, "mean_absolute_difference_in_changes_between_members_as_percent_of_their_mean_size": 12.5}}}]}